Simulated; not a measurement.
{"reaction": "Sb(NMe2)2 → Sb(NMe2) + NMe2", "what": "Loss of NMe2 from bis(dimethylamido)antimony as a radical, in the gas", "ligands": {"NMe2": "dimethylamido"}, "about": "Each species is calculated as one uncharged molecule in vacuum, in its lowest form found, whatever its form in a real solid, liquid or vapour. Molecules are chosen to fill series, and some have never been made.", "series": ["Loss of NMe2 from M(NMe2)2 as a radical, in the gas", "Loss of X from SbX2 as a radical, in the gas", "Loss of NMe2 from Sb(NMe2)ₙ as a radical, in the gas"], "method": {"program": "The DFT code, in Gaussian basis sets, with all electrons and scalar relativity (X2C).", "structures": "Shapes, conformers and spins were searched with the learned potential OrbMol-v2. The lowest few of each spin were then relaxed in PBE0-D3(BJ), which also gave the harmonic vibrations. That used x2c-TZVPPall on C and H, and the energies' basis on other atoms.", "energies": "Single points on those structures, each with a search for lower electronic states, in x2c-TZVPPall (quadruple zeta from K on) with added diffuse functions, and with no counterpoise correction. Open shells are unrestricted, and so is a singlet where that lowers it. Each species has the spin that is lowest in ωB97M-V, which is the main method. ωB97M(2) is a double hybrid.", "CCSD(T)": "On restricted Hartree–Fock orbitals, in x2c-TZVPPall, plus MP2's change on going to x2c-QZVPPall with added diffuse functions. Hf to Hg instead have cc-pwCVTZ-PP and cc-pwCVQZ-PP, with core potentials. The valence is correlated, with any shells just under it, and the rest is frozen. It isn't extrapolated to a complete basis.", "thermal_terms": "An ideal gas at 1 bar, of rigid rotors with PBE0-D3(BJ)'s unscaled harmonic vibrations. The entropy of modes under about 100 cm⁻¹ is damped by Grimme's formula. Only one conformer counts, so entropies and free energies of floppy molecules are rough. All the methods share these terms, and the spin–orbit shift.", "charges_and_bond_orders": "Intrinsic charges and spin populations come from the DFT code's own form of intrinsic atomic orbitals, and bond orders are Wiberg–Mayer indices in similar orbitals.", "spin_orbit_coupling": "Its shift is that of self-consistent two-component PBE0, in a triple-zeta basis with spin–orbit core potentials on heavy atoms. A light degenerate radical has its first-order lowering instead, and a free F, Cl or Br atom has its hydride's shift plus that lowering (an atom's from the DFT code's built-in PBE atom)."}, "check_against_measurements": "This reaction counts as unchecked, as the check had too few cases like it. On 36 measured main-group bond enthalpies (nearly all to H, halogens or alkyls, and none of them to Ga or In), ωB97M-V is off by a mean of 10 kJ/mol (3.1%), and passes the marks that were set beforehand.", "check_of_the_search": "Of 139 random reactions that were searched again, with 2.5 times the effort and other random starts, 0 of 263 species and 2 of 32 saddles came out over 4 kJ/mol lower. The largest fall in a barrier was 41 kJ/mol (13%). The reaction enthalpies moved by a mean of 0.1 kJ/mol (0.04%). That leaves out 1 whose repeat hadn't ended.", "doubts": ["Some of these results are doubtful; see the notes after them."], "products_less_reactants": {"enthalpy_at_298_K_kJ_per_mol": {"ωB97M-V": 203.2, "PBE0-D3(BJ)": 195.6, "r²SCAN-D4": 185.8, "ωB97M(2)": 212.0, "CCSD(T)": 206.6}, "agreement": "The 5 values agree on its sign. They span 26 kJ/mol, or 13% of ωB97M-V's.", "its_parts_kJ_per_mol": {"ωB97M-V electronic energy": 220.4, "spin–orbit shift": -6.6, "PBE0-D3(BJ) zero-point energy": -12.1, "heating to 298 K": 1.5}, "PBE0-D3(BJ)_entropy_at_298_K_J_per_mol_K": 185, "ωB97M-V_Gibbs_energy_at_1_bar_kJ_per_mol": {"298 K": 148, "500 K": 110, "700 K": 72}, "D3(BJ)_dispersion's_part_of_PBE0's_value_kJ_per_mol": 14.8}, "the_broken_bond_in_PBE0-D3(BJ)": {"ligand": "NMe2", "distances_Å": {"Sb–N": 2.022}, "bond_order": 0.93, "relaxed_force_constant_N_per_m": 253, "ligand's_intrinsic_charge_e": -0.32, "ligand's_Bader_charge_e": -0.51, "electronic_energy_to_part_the_unrelaxed_fragments_kJ_per_mol": 214, "their_relaxation_afterwards_kJ_per_mol": {"the rest": -1, "the ligand": -2}}, "ceilings_on_the_rate": {"method": "A rough ceiling, as no path was searched: the equilibrium constant, times the rate at which the two products would rejoin if every collision of hard spheres 5 Å across did so, and at most kT/h. A barrier to rejoining, a change of spin or the need to line up makes the real rate lower, perhaps by powers of ten. It's the forward rate alone, in the high-pressure limit, so a small molecule at a reactor's pressure can be far slower, and a surface far faster. The rates aren't checked against measurements, and an error of 10 kJ/mol changes one 8-fold at 300 °C. The methods share their entropies, whose error can be tenfold too, and isn't in the spread.", "200 °C": {"log10_of_the_rate_per_s": {"ωB97M-V": -2.9, "PBE0-D3(BJ)": -2.0, "r²SCAN-D4": -0.9, "ωB97M(2)": -3.8, "CCSD(T)": -3.2}, "spread_across_methods_in_powers_of_ten": 2.9, "in_ωB97M-V": {"set_by": "the products' parting", "ΔH_kJ_per_mol": 201, "log10_of_the_prefactor_of_exp(−ΔH/RT)_per_s": 19.4}}, "300 °C": {"log10_of_the_rate_per_s": {"ωB97M-V": 1.0, "PBE0-D3(BJ)": 1.7, "r²SCAN-D4": 2.6, "ωB97M(2)": 0.2, "CCSD(T)": 0.7}, "spread_across_methods_in_powers_of_ten": 2.4, "in_ωB97M-V": {"set_by": "the products' parting", "ΔH_kJ_per_mol": 200, "log10_of_the_prefactor_of_exp(−ΔH/RT)_per_s": 19.3}}, "400 °C": {"log10_of_the_rate_per_s": {"ωB97M-V": 3.8, "PBE0-D3(BJ)": 4.4, "r²SCAN-D4": 5.1, "ωB97M(2)": 3.1, "CCSD(T)": 3.5}, "spread_across_methods_in_powers_of_ten": 2.0, "in_ωB97M-V": {"set_by": "the products' parting", "ΔH_kJ_per_mol": 199, "log10_of_the_prefactor_of_exp(−ΔH/RT)_per_s": 19.2}}}, "species": [{"species": "Sb(NMe2)2", "name": "bis(dimethylamido)antimony", "formula": "C4H12N2Sb", "spin": "doublet", "⟨S²⟩_in_ωB97M-V": 0.754, "starts_relaxed": {"by the learned potential": 32, "by DFT, until clearly higher": 2}, "in_PBE0-D3(BJ)": {"bonds_to_the_centre": [{"ligand": "NMe2", "count": 2, "distances_Å": {"Sb–N": 2.021}, "bond_order": 0.93, "relaxed_force_constant_N_per_m": 254, "ligand's_intrinsic_charge_e": -0.32}], "angles_degrees": {"N–Sb–N": [92]}, "centre's_charge_e": {"intrinsic": 0.64, "Bader": 1.01}, "centre's_intrinsic_spin_population": 0.81, "dipole_moment_D": 0.35, "highest_filled_level_eV": -4.67, "orbital_gap_eV": 2.66, "zero_point_energy_kJ_per_mol": 427.1, "entropy_at_298_K_J_per_mol_K": 435, "strongest_harmonic_infrared_bands_[cm⁻¹,km/mol]": [[526, 48], [980, 203], [1235, 57], [2965, 532], [3013, 191]], "atoms_Å": "Sb 0.000 0.000 0.000; C 0.419 2.470 1.713; N 0.968 1.203 1.305; C 2.404 1.148 1.369; H 0.818 3.308 1.121; H -0.666 2.463 1.609; H 0.656 2.671 2.766; H 2.767 0.172 1.038; H 2.749 1.293 2.401; H 2.889 1.919 0.752; C -1.785 -0.098 2.453; N -1.734 0.128 1.032; C -2.969 -0.166 0.355; H -2.071 -1.131 2.701; H -2.521 0.569 2.922; H -0.813 0.106 2.903; H -3.775 0.483 0.725; H -2.873 0.013 -0.718; H -3.298 -1.206 0.500"}}, {"species": "Sb(NMe2)", "name": "(dimethylamido)antimony", "formula": "C2H6NSb", "spin": "triplet", "⟨S²⟩_in_ωB97M-V": 2.006, "spins_tried": ["singlet", "triplet"], "electronic_energies_of_other_low_spins_over_this_one_kJ_per_mol": {"broken-symmetry singlet (a mixture of spins, with ⟨S²⟩ = 0.74 in ωB97M-V)": {"ωB97M-V": 6.9, "PBE0-D3(BJ)": 11.1, "r²SCAN-D4": 11.1, "ωB97M(2)": 7.3}}, "starts_relaxed": {"by the learned potential": 34, "by DFT, until clearly higher": 2}, "in_PBE0-D3(BJ)": {"bonds_to_the_centre": [{"ligand": "NMe2", "count": 1, "distances_Å": {"Sb–N": 2.015}, "bond_order": 1.06, "relaxed_force_constant_N_per_m": 286, "ligand's_intrinsic_charge_e": -0.26}], "centre's_charge_e": {"intrinsic": 0.26, "Bader": 0.47}, "centre's_intrinsic_spin_population": 1.8, "dipole_moment_D": 1.06, "highest_filled_level_eV": -4.98, "orbital_gap_eV": 2.49, "zero_point_energy_kJ_per_mol": 212.2, "entropy_at_298_K_J_per_mol_K": 341, "strongest_harmonic_infrared_bands_[cm⁻¹,km/mol]": [[995, 94], [1239, 44], [2974, 222], [3020, 92], [3110, 26]], "atoms_Å": "Sb 0.000 0.000 0.000; C -2.981 -0.538 -0.038; N -1.726 -0.856 0.589; C -1.857 -1.479 1.879; H -2.820 -0.101 -1.025; H -3.572 0.175 0.555; H -3.588 -1.443 -0.168; H -2.433 -2.410 1.801; H -0.876 -1.729 2.288; H -2.371 -0.831 2.604"}}, {"species": "NMe2", "name": "dimethylaminyl radical", "formula": "C2H6N", "smiles": "C[N]C", "spin": "doublet", "⟨S²⟩_in_ωB97M-V": 0.754}], "notes_on_the_results": {"doubts": ["In ωB97M-V the broken-symmetry singlet (a mixture of spins, with ⟨S²⟩ = 0.74 in ωB97M-V) of Sb(NMe2) is only 7 kJ/mol higher, which is too little to be sure of its spin."]}, "run_times": ["search over shapes, conformers and spins, with the learned potential OrbMol-v2, 3 runs (9 to 19 atoms): 11 to 116 s each on 4 vCPUs (AMD EPYC).", "PBE0-D3(BJ) relaxations and vibrations, in the DFT code (19 atoms): 268 s on 8 vCPUs (AMD EPYC).", "single points in four functionals, with PBE0's charges and bond orders, in the DFT code (19 atoms): 118 s on 8 vCPUs (AMD EPYC).", "PBE0-D3(BJ) relaxations and vibrations, in the DFT code, 2 runs (9 to 10 atoms): 16 to 409 s each on 4 vCPUs (AMD EPYC).", "single points in four functionals, with PBE0's charges and bond orders, in the DFT code, 3 runs (9 to 10 atoms): 31 to 210 s each on 4 vCPUs (AMD EPYC).", "PBE0 single points without and with spin–orbit coupling, in the DFT code (19 atoms): 66 s on 8 vCPUs (AMD EPYC).", "CCSD(T) in a triple-zeta basis, and MP2 in a quadruple-zeta one, in the DFT code, in which at least one calculation stopped for want of memory (19 atoms): 230 s on 16 vCPUs (AMD EPYC).", "CCSD(T) in a triple-zeta basis, and MP2 in a quadruple-zeta one, in the DFT code (19 atoms): 1,128 s on 32 vCPUs (AMD EPYC).", "PBE0 single points without and with spin–orbit coupling, in the DFT code, 2 runs (9 to 10 atoms): 23 to 43 s each on 4 vCPUs (AMD EPYC).", "CCSD(T) in a triple-zeta basis, and MP2 in a quadruple-zeta one, in the DFT code (10 atoms): 113 s on 16 vCPUs (AMD EPYC).", "CCSD(T) in a triple-zeta basis, and MP2 in a quadruple-zeta one, in the DFT code (9 atoms): 28 s on 8 vCPUs (AMD EPYC).", "PBE0-D3(BJ) single points of the two unrelaxed fragments, in the DFT code (10 atoms): 11 s on 4 vCPUs (AMD EPYC)."]}